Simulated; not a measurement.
{"formula": "LiTlNpI6", "space_group": "P-31c", "property": "magnetic ground state among collinear orders", "method": {"name": "r²SCAN+U (U = 1 eV on Np)", "program": "dft", "known_error": "Our tests don't give its error for the magnetic order of a compound of Np or Pu, and it can choose the wrong order, or give one to a crystal that really has none."}, "notes": ["The moments are spins alone, and a site's is that within a sphere whose radius is about 0.4 of its atom's shortest bond.", "The values with spin–orbit coupling rest on a further run, with no atom moved and the spins started along c. All the others leave it out. A small change in an actinide's spin doesn't show that the coupling matters little.", "The moments on neptunium are the spins alone, without the orbital moment, which opposes the spin and is usually as large or larger. The real moments on neptunium, and their order, may be quite different, or they may vanish."], "caution": "Some of these results are doubtful; see the notes after them.", "values": {"magnetic_order": "ferromagnetic", "kind_of_order_is_decided_in_this_method": false, "net_moment_μB_per_formula_unit": 3.0, "magnetisation_T": 0.089, "site_moments_μB": {"Np": 3.19, "I": -0.05}, "with_spin_orbit": {"sizes_of_spin_moments_μB": {"Np": 3.03}, "net_spin_moment_μB_per_formula_unit": 2.91}, "without_it_on_the_same_k_points": {"sizes_of_spin_moments_μB": {"Np": 3.19}, "net_spin_moment_μB_per_formula_unit": 3.0}, "list_of_orders": [{"order": "spins opposed in 2/3 of the Np–Np pairs at 7.73 Å and 1/3 at 8.80 Å", "energy_meV_per_magnetic_atom": -0.1}, {"order": "spins opposed in 2/3 of the Np–Np pairs at 7.73 Å and half at 8.80 Å", "energy_meV_per_magnetic_atom": -0.1}, {"order": "spins opposed in 2/3 of the Np–Np pairs at 7.73 Å and 2/3 at 8.80 Å", "energy_meV_per_magnetic_atom": -0.1}, {"order": "parallel spins", "energy_meV_per_magnetic_atom": 0}]}, "structure": {"cell": {"a": 7.733, "c": 15.157}, "sites": [["Li", "2c", "1/3", "2/3", 0.25], ["Tl", "2b", 0, 0, 0], ["Np", "2d", "2/3", "1/3", 0.25], ["I", "12i", 0.0013, 0.3628, 0.6358]], "relaxed_in": "r²SCAN+U (U = 1 eV on Np)", "starting_structure": "a calculated one from the Alexandria database"}, "ground_state": {"method": "r²SCAN+U", "program": "dft", "energy_above_hull_meV_per_atom": 33}, "notes_on_the_results": {"notes": ["By their coarse meshes of k-points, the list's energies can be several meV off.", "The competing phase LiI in space group P6_3mc has its ions in tetrahedra, and isn't the usual form, which is rock salt.", "The magnetic order is undecided, since the lowest states are too close to rank with confidence. One of them has opposed spins and no net moment, and the values are for another. The spins lie 7.7 Å or more apart and hardly couple, so they would be paramagnetic at all but the lowest temperatures.", "This is the lowest state found from six collinear starts. The list's distances and energies, per Np, are from rougher runs with fewer k-points, on the structure relaxed from parallel spins. The differences below zero are too small for those runs to tell, and the lowest had no final run. The gap depends on the order: in r²SCAN+U and on the same k-points, another state, with opposed spins and no net moment, has a gap that is 0.06 eV wider. The list leaves out further states, from 0.0 up.", "The electrons with a U may settle in several states, and this is the lowest that a search found in this cell. A run that starts from free atoms' orbitals, with high parallel spins, ends instead in another insulating state. That lies 19 meV per atom above the lowest state that a search of the orbitals finds, with both on a starting guess that a learned potential had relaxed and DFT hadn't."]}}